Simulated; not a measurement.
{"film": "amorphous In–Ga–Zn oxide (In:Ga:Zn = 2:1:2)", "defect": "one H in an oxygen vacancy", "series": "Single H atoms in oxygen vacancies in amorphous In–Ga–Zn oxide (In:Ga:Zn = 2:1:2), from site to site", "method": "Plane-wave PAW DFT in our DFT code, at the one k-point (¼, ¼, ¼) and at the film's own fixed lattice. r²SCAN found the structures, with the middle of a smooth cutoff at 330 eV in the searches and then at 540 eV. HSE06, DD-PBE0 and HISS are single points at those structures, at 510 eV. DD-PBE0 has 1/ε∞ = 0.265 of exact exchange, by the film's calculated ε∞, and HISS is a double range-separated hybrid. An even number of electrons was relaxed without spin, and then tested for a lower magnetic state in r²SCAN, but in the hybrids only at saddles with a narrow gap. \"HSE06, relaxed\" is no single point, but has each structure converged again in HSE06. At each charge DFT relaxed starting structures about the site, and for a full shell that stayed there a learned potential proposed more. The lowest form at the site was taken, which needn't be the lowest in the cell. Where hops were searched, it then settled, step by step, into any lower minimum that it reaches with its electrons kept, either over less than 0.2 eV or, if that minimum is no hop away, by a way no higher than its lowest hop. Values are for the settled form unless they say otherwise. Only forms with the H on metal were searched, and a hydroxyl beside trapped electrons may lie lower. Further electrons count as the defect's if a metal within 4.2 Å of the H has a good share of them, so their trap may be a new bond beside it. Some starts at −1 moved metals or an O by 1 to 3 Å to make room for one, and how fast such a form arises is unknown. The learned potential followed up only the first round of those starts, and only where that gave a new or lower form. A formation energy has the Fermi level at the conduction edge, counts O from ½O₂ and H from ½H₂ at rest, and has Kumagai and Oba's correction for a charge's images. A level (q/q′) is the Fermi level at which those charges tie. Levels are counted from the same method's conduction edge in the perfect cell, with its atoms at rest, so a negative one is in the gap and a positive one in the band. That edge is at Γ, from a 2×2×2 mesh. Electrons that spread over more than a quarter of the atoms are the band's, and give no value. Atoms' shares and charges, lengths and harmonic wavenumbers are r²SCAN's. A free energy adds the ideal gas and three modes for each atom that comes or goes, and no other change in the film's vibrations or edges. To see whether the glass itself had relaxed, each full shell's form was undone, with any missing O put back in the best of up to 25 holes. A form one hop away wasn't, and may include such a gain. It's the end of one of the lowest few hops, and others may end lower. In, Ga and Zn count as bonded to O within 2.65, 2.35 and 2.5 Å, and to H within 2.45, 2.2 and 2.25. A bond to O is broken or made if it passes that by 0.15 Å on both sides. Coordinates are in Å from the O, the vacant site, the H or the middle of two H.", "film's_making": "The film is modelled by 7 cubic, periodic and stoichiometric cells of 161 atoms, with no surface and no hydrogen of their own. A learned potential cooled each from a melt, at 10 K/ps from 1,900 to 700 K, at no pressure. 1 more of this film's cells was dropped for beginning to crystallise. r²SCAN relaxed the cells to zero pressure, though a cube keeps a shear stress of about 1 GPa, and aged them: it put a vacancy (neutral, and +2) or a proton at each O, or a hydride beside each metal atom, relaxed, undid that and relaxed again, and kept any form that was over 0.04 eV lower with no O–O or metal–metal bond. A wider search can still find lower ones. A sputtered or ALD film isn't made so, and its structure may differ.", "known_errors": "At 34 sites r²SCAN's search was repeated with twice the effort and another seed. Of their 60 forms, 49 kept their energy within 0.05 eV. Seven came out lower, by up to 0.4 eV (about 30% of r²SCAN's gap), and four higher, by up to 0.75. Forms in five compositions were relaxed again in cells eight times as large, in r²SCAN at the lower cutoff and with no new search. Some bare vacancies then gave their electrons to the band, and fell by 0.4 to 1.5 eV (30% of r²SCAN's gap or more), so the small cell can hold forms that a film wouldn't. They were all three neutral ones whose filled level lay within 0.3 eV of the conduction edge, three of 13 from there to 0.7, and seven of nine at +1 within 0.6, but none of 13 deeper forms. With electrons kept at the defect, 39 levels moved by 0.05 eV (root mean square; 4% of that gap), and 81 formation energies by 0.06, but 20 others, in which more than five atoms move over 0.5 Å, by 0.18 (15%). At the same structures, 16 r²SCAN levels differed in VASP by 0.04 eV, and 40 formation energies by 0.07 (root mean squares; 3 and 5% of the gap). From each method's conduction edge, 29 levels lay on average 0.57 eV higher in r²SCAN than in the RPA with G₀W₀'s edge, and 0.40 higher in HSE06 (19 and 14% of G₀W₀'s gap). DD-PBE0's and HISS's differed from the RPA's by 2 and 5% of it (root mean squares), though their gaps are 17% wider. Those tests were made before starts that rearrange the film were added at −1. With about twice the starts, that form's energy then stayed within 0.05 eV at 11 of 16 sites, fell at two, by up to 0.7 eV (about half of r²SCAN's gap), and rose at three, by up to 0.5. In cells eight times as large, 20 forms with two electrons trapped beside one H were relaxed again too. Five of the nine whose filled level lay over r²SCAN's conduction edge or within 0.3 eV of it gave them to the band, but none of 11 deeper ones. With their electrons kept, their levels moved by 0.05 eV (root mean square; 3% of r²SCAN's gap). ", "lab_check": "We found no measured thermodynamic level or formation energy of this defect in an amorphous film, so those and their trends with composition are unchecked. In crystalline ZnO, r²SCAN makes H on an O site a shallow donor, as is observed. Five of hydrogen's harmonic wavenumbers in crystalline ZnO and In₂O₃ were 5.3% from measured ones in r²SCAN (root mean square, with the stretches' anharmonicity taken out), which just misses our bar of 5%. This defect's two were 8% low and 5% high. HSE06's gap of amorphous InGaZnO₄ is 21% under measured ones, and DD-PBE0's and HISS's are 8 to 9% over.", "cell": {"atoms": "In28 Ga14 Zn28 O91", "side_Å": 12.72, "film's_density_g/cm³": 6.03}, "site": "cell 4, site 146 (InGaZn), an O that was chosen at random, apart from its cell's others", "that_O_in_the_perfect_film": {"its_metals_(and_how_many_O_each_has)": "Ga at 1.82 Å (4 O), Zn at 1.90 Å (4 O), In at 2.09 Å (5 O)", "Bader_charge_e": -1.29, "electron's_potential_energy_over_the_mean_at_O_eV": 0.1, "atoms_within_3.5_Å_xyz": "O 0.00 0.00 0.00; Ga -0.26 1.62 -0.79; Zn 1.18 -0.07 1.50; In -1.91 -0.81 -0.25; O -2.11 1.40 -1.06; O 1.32 -1.97 1.76; O -0.09 2.91 0.52; O -1.23 -2.79 0.03; O 0.69 1.92 -2.32; O 0.81 1.12 3.01; O 3.04 0.91 1.25; Zn -0.55 -2.78 1.96; O -2.31 1.50 2.14"}, "cell's_gap_eV": {"r²SCAN": 1.25, "HSE06": 2.37, "DD-PBE0": 3.21, "HISS": 3.31, "HSE06, relaxed": 2.43}, "calculated_static_permittivity_in_the_correction": 13.2, "charges": [{"charge": "+1", "starting_structures": "23", "hydrogen_is": "H on metal", "hydrogen": [{"nearest_O_Å": 2.72, "its_metals": "Ga at 1.66 Å (3 O), Zn at 1.72 Å (3 O)", "Bader_charge_e": -0.46}], "from_the_chosen_site_Å": 0.45, "film's_change": {"furthest_move": "Zn by 1.50 Å", "move_over_0.5_Å": "4 Zn and 1 O", "bonds_broken": "1 In–O and 3 Zn–O", "bonds_made": "4 Zn–O"}, "atoms_within_3.5_Å_xyz": "H 0.00 0.00 0.00; Ga -0.61 1.39 -0.66; Zn 0.85 -0.15 1.49; O -2.42 0.97 -0.77; O 0.81 -2.03 1.70; O 0.20 1.73 -2.24; In -2.61 -1.08 -0.27; O -0.50 2.75 0.56; O 2.63 0.80 1.16; O 0.42 0.99 2.98; O 1.92 -2.33 -1.13; O -1.60 -2.85 0.00", "H's_wavenumbers_cm⁻¹": [1680, 967, 578], "formation_energy_eV": {"r²SCAN": 3.16, "HSE06": 3.18, "DD-PBE0": 3.54, "HISS": 3.71, "HSE06, relaxed": 3.23}, "of_which_the_images'_correction_in_r²SCAN_eV": 0.1, "to_add_for_a_free_energy_eV": {"for its O, against 0.2 bar of O₂": {"100 °C": -0.4}, "for its H, against 0.05 bar of H₂": {"100 °C": 0.31}, "note": "Those two gases can't be in equilibrium together. In H₂, water sets a far lower potential for O, which wasn't calculated."}}, {"charge": "0", "starting_structures": "12, of which 9 gave electrons to the conduction band", "hydrogen_is": "H on metal", "hydrogen": [{"nearest_O_Å": 2.793, "its_metals": "Ga at 1.66 Å (3 O), Zn at 1.68 Å (3 O)", "Bader_charge_e": -0.47}], "trapped_electrons": {"of_the_highest_filled_level": "In with 4 O has 32% (and gains 0.49 e)"}, "from_the_chosen_site_Å": 0.54, "film's_change": {"furthest_move": "In by 2.51 Å", "move_over_0.5_Å": "1 In, 4 Zn and 4 O", "bonds_broken": "4 In–O and 4 Zn–O", "bonds_made": "2 In–O and 4 Zn–O"}, "trapped_electrons'_Kohn–Sham_level_eV": {"r²SCAN": -0.15, "HSE06": -0.65, "DD-PBE0": -1.41, "HISS": -1.16, "HSE06, relaxed": -0.77}}, {"charge": "−1", "starting_structures": "61, of which 33 gave electrons to the conduction band, 2 trapped their charge elsewhere in the film and 3 went to another place or bonding", "hydrogen_is": "H on metal", "hydrogen": [{"nearest_O_Å": 2.484, "its_metals": "Zn at 1.61 Å (3 O), Ga at 1.84 Å (3 O)", "Bader_charge_e": -0.46}], "trapped_electrons": {"of_the_highest_filled_level": "In with 3 O has 23% (and gains 0.75 e), Ga with 3 O has 12% (and gains 0.46 e)", "closest_of_those_metals": "In–Ga at 2.65 Å, against 2.99 in the perfect film"}, "from_the_chosen_site_Å": 1.33, "film's_change": {"furthest_move": "Zn by 0.69 Å", "move_over_0.5_Å": "1 Zn and 2 O", "bonds_broken": "1 In–O and 1 Zn–O"}, "atoms_within_3.5_Å_xyz": "H 0.00 0.00 0.00; Zn 0.13 -0.53 1.51; Ga -1.56 0.79 -0.54; O -0.61 1.18 -2.10; O 2.05 0.41 1.44; Ga 2.40 1.21 -0.22; O -1.36 2.27 0.66; O 2.34 0.15 -1.72; Zn 0.72 0.03 -2.95; O 0.08 -2.42 1.84; O -0.37 0.56 3.07; O 1.24 -2.80 -0.96; O 1.51 2.81 -0.59; In -3.07 -1.32 -0.01; Zn 0.32 3.38 0.82", "H's_wavenumbers_cm⁻¹": [1641, 920, 580], "trapped_electrons'_Kohn–Sham_level_eV": {"r²SCAN": -0.02, "HSE06": -0.6, "DD-PBE0": -1.36, "HISS": -1.11, "HSE06, relaxed": -0.68}, "formation_energy_eV": {"r²SCAN": 5.0}, "of_which_the_images'_correction_in_r²SCAN_eV": 0.08, "to_add_for_a_free_energy_eV": {"for its O, against 0.2 bar of O₂": {"100 °C": -0.4}, "for its H, against 0.05 bar of H₂": {"100 °C": 0.31}, "note": "Those two gases can't be in equilibrium together. In H₂, water sets a far lower potential for O, which wasn't calculated."}}], "stable_charge_at_the_conduction_edge,_before_any_hop": {"r²SCAN": "+1", "HSE06": "+1", "DD-PBE0": "+1", "HISS": "+1", "HSE06, relaxed": "+1"}, "those_methods_agree_on_it": true, "notes": ["At charge 0, in r²SCAN, the highest filled level lies over the conduction edge or within 0.6 eV of it, so in a larger cell the band may take its electrons.", "At charge −1, in r²SCAN, the highest filled level lies over the conduction edge or within 0.3 eV of it, so in a larger cell the band may take its electrons.", "HSE06's relaxation of the perfect film moved an atom by 0.7 Å, so its formation energies may include a change of the film's own."], "note_on_the_runs": "A run of rough relaxations has up to four, with the time of all and the steps of the longest.", "run_times": ["rough r²SCAN relaxations of a search, in our DFT code, 19 runs (161 atoms): 34 to 720 s each on 8 vCPUs (AMD EPYC).", "relaxations with a learned potential, and not DFT, 2 runs (161 atoms): 4 to 9 s each on one shared H100.", "rough r²SCAN relaxations of a search, in our DFT code, 34 runs (161 atoms): 76 to 3,478 s each on 4 vCPUs (AMD EPYC, Intel Xeon).", "r²SCAN relaxation and single point, in our DFT code, 5 runs (161 atoms): 221 to 759 s each on 8 vCPUs (AMD EPYC, Intel Xeon).", "single points in HSE06, DD-PBE0, HISS, with the search for lower states, in our DFT code, 2 runs (161 atoms): 37 to 75 s each on one H200.", "HSE06 relaxation and single point, in our DFT code, 2 runs (161 atoms): 30 to 31 s each on one H200.", "r²SCAN force constants by finite differences, in our DFT code, 3 runs (161 atoms): 236 to 258 s each on 8 vCPUs (AMD EPYC).", "single points in HSE06, DD-PBE0, HISS, with the search for lower states, in our DFT code, 2 runs (161 atoms): 52 to 109 s each on one H100.", "HSE06 relaxation and single point, in our DFT code, 2 runs (161 atoms): 28 to 38 s each on one H100.", "the molecule O₂ in each method, in our DFT code (2 atoms): 48 s on one H200.", "the molecule H₂ in each method, in our DFT code (2 atoms): 104 s on one H200.", "r²SCAN relaxation and single point, in our DFT code (161 atoms): 18 s on one H200.", "single points in r²SCAN, HSE06, DD-PBE0, HISS, with the search for lower states, in our DFT code (161 atoms): 116 s on one H200.", "single points in HSE06, with the search for lower states, in our DFT code (161 atoms): 42 s on one H200."]}